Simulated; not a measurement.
{"formula": "Ba2PtGa", "space_group": "P2_1/m", "property": "relaxed structure and formation energy", "method": {"name": "r²SCAN", "program": "our DFT code", "known_error": "On alloys and other crystals with few anions or none in our tests, it missed measured formation enthalpies by 0.05 eV per atom and volumes by 1.5% on average. Its competing phases and elements may have used any of our builds. Put on one zero, their energies agreed within 0.13 meV per atom in nine of ten, but about one magnetic run in fifty ended in another state."}, "notes": ["A learned potential took the relaxation's first steps, and DFT finished it. No distortion of lower symmetry was looked for, except any that an order of spins or orbitals brings, so the crystal may be unstable against one.", "The values with spin–orbit coupling rest on a further run, with no atom moved. All the others leave it out. In our tests on six compounds, our DFT code and VASP differed by 0.01 eV per atom on average in the coupling's effect on the formation energy.", "The hull is built from a list of measured and predicted phases of these elements, in the same method. Most of those were relaxed by a learned potential and then loosely by DFT, which in a few left the potential's cell as it was.", "In our tests the cohesive energies of 22 transition metals missed by 0.4 eV per atom on average, and a compound carries its elements' errors in proportion.", "The states at the Fermi level are averaged over about 0.1 eV.", "A label such as Ba1 counts that element's sites, in the structure's order.", "The formation energy is relative to bcc Ba, fcc Pt and α-Ga."], "caution": "Some of these results are doubtful; see the notes after them.", "values": {"formation_energy_eV_per_atom": -0.688, "energy_above_hull_meV_per_atom": 50, "cohesive_energy_eV_per_atom": 3.84, "band_gap_eV": 0.0, "states_at_fermi_level_per_eV_per_atom": 0.84, "unenhanced_sommerfeld_coefficient_mJ_per_K2_per_mol_of_atoms": 1.97, "density_g_per_cm3": 6.87, "volume_Å3_per_atom": 32.61, "magnetic_order": "none", "formation_energy_with_spin_orbit_eV_per_atom": -0.67, "band_gap_with_spin_orbit_eV": 0.0, "states_at_fermi_level_with_spin_orbit_per_eV_per_atom": 0.85, "dimensions_of_bonding": 3, "is_polar": false, "nearest_neighbours_Å": {"Pt–Ga": 2.53, "Ba–Pt": 3.26}, "neighbours": {"Ba1": "3 Pt (1 at 3.26 and 2 at 3.65 Å), 4 Ga (1 at 3.34, 2 at 3.51 and 1 at 3.61 Å) and 6 Ba (2 at 3.91, 2 at 4.14 and 2 at 4.15 Å)", "Ba2": "4 Pt (1 at 3.35, 1 at 3.37 and 2 at 3.58 Å), 3 Ga (1 at 3.35 and 2 at 3.58 Å) and 6 Ba (2 at 4.13, 2 at 4.14 and 2 at 4.16 Å)", "Pt": "2 Ga at 2.53 Å (130° apart) and 7 Ba at 3.26 to 3.65 Å", "Ga": "2 Pt at 2.53 Å (130° apart) and 7 Ba at 3.34 to 3.61 Å"}, "lowest_mixture_of_other_formulas": [{"formula": "Ba2Pt", "space_group": "R-3m", "share_of_atoms": 0.409, "formation_energy_eV_per_atom": -0.723, "structure_is_from": "Alexandria"}, {"formula": "BaPtGa", "space_group": "P2_13", "share_of_atoms": 0.341, "formation_energy_eV_per_atom": -0.92, "structure_is_from": "OQMD"}, {"formula": "Ba5Ga6", "space_group": "P6_3/mcm", "share_of_atoms": 0.25, "formation_energy_eV_per_atom": -0.515, "structure_is_from": "the Materials Project"}], "energy_above_that_mixture_meV_per_atom": 50}, "structure": {"cell": {"a": 6.227, "b": 4.59, "c": 9.363, "beta": 102.93}, "sites": [["Ba", "2e", 0.2171, 0.25, 0.4388], ["Ba", "2e", 0.7242, 0.25, 0.9184], ["Pt", "2e", 0.179, 0.25, 0.7803], ["Ga", "2e", 0.6842, 0.25, 0.2698]], "relaxed_in": "r²SCAN", "before_relaxation": {"source": "a calculated one from the Alexandria database", "space_group": "P2_1/m", "cell": {"a": 6.38, "b": 4.565, "c": 9.45, "beta": 104.72}, "sites": [["Ba", "2e", 0.2125, 0.25, 0.4321], ["Ba", "2e", 0.7235, 0.25, 0.9258], ["Pt", "2e", 0.1767, 0.25, 0.78], ["Ga", "2e", 0.6746, 0.25, 0.2732]]}}, "notes_on_the_results": {"notes": ["Another structure of this formula, one from Alexandria in space group R3m, lies 25 meV per atom below the crystal. That structure has a formation energy of −0.713 eV per atom and 38.6 Å³ per atom, and is listed with 4 atoms in its primitive cell. On its own mesh of k-points, that structure's gap is zero in r²SCAN.", "No moments survive from a start with parallel spins."]}, "run_times": {"relaxation_and_ground_state": ["The learned potential PET-MAD, first guess at the structure, which DFT may not use (8 atoms): 11 s on 4 vCPUs (AMD EPYC).", "Our DFT code, r²SCAN single point, 3 runs (8 atoms): from 12 s (120 k-points, light settings) to 22 s (120 k-points, spin-polarised, light settings) on 4 vCPUs (AMD EPYC), summing to 55 s.", "Our DFT code, r²SCAN single point (8 atoms, 336 k-points): 11 s on 16 vCPUs (AMD EPYC).", "Our DFT code, r²SCAN relaxation (8 atoms, 144 k-points, 6 steps): 13 s on 16 vCPUs (AMD EPYC).", "Our DFT code, r²SCAN single point with band energies (8 atoms, 200 k-points, bands at 256 k-points): 13 s on 16 vCPUs (AMD EPYC).", "Our DFT code, r²SCAN single point with density of states (8 atoms, 80 k-points, 640-point k-mesh for the density of states): 12 s on 16 vCPUs (AMD EPYC).", "Our DFT code, r²SCAN+SOC single point with density of states (8 atoms, 80 k-points, 640-point k-mesh for the density of states): 35 s on 16 vCPUs (AMD EPYC).", "Together these used 27 vCPU-minutes."]}}